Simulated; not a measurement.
{"formula": "Pt3Sn", "space_group": "Pm-3m", "property": "vacancy", "of": {"defect": "Pt vacancy", "charge": 0}, "method": {"name": "r²SCAN supercell, relaxed in a fixed cell", "program": "dft", "known_error": "In 25 pure metals the vacancy's energy was 0.3 eV from the measured one on average and up to 1.1 eV off; no alloy or metallic compound was checked, and of magnetic compounds only two oxides, whose O vacancies were 0.3 and 0.9 eV too high."}, "notes": ["It is in a supercell of 48 atoms that repeats every 9.9 Å.", "In the compound the chemical potential of Pt is at most its element's, and wherever it is lower, the vacancy costs less by as much.", "The values leave out spin–orbit coupling."], "structure": {"cell": {"a": 4.025}, "sites": [["Pt", "3c", 0, 0.5, 0.5], ["Sn", "1a", 0, 0, 0]], "relaxed_in": "r²SCAN", "starting_structure": "a measured one from the Crystallography Open Database"}, "values": {"formation_energy_with_its_atom_put_in_its_element_eV": 0.59, "the_same_with_no_atom_moved_eV": 0.86, "element_as": "fcc Pt (space group Fm-3m)", "change_of_net_moment_muB": 0.0}, "ground_state": {"method": "r²SCAN", "program": "dft", "energy_above_hull_meV_per_atom": 0, "magnetic_order": "none"}, "notes_on_the_results": {"notes": ["Relaxing moves the nearest atoms: 8 Pt by 0.02 Å inwards on average; 4 Sn by 0.12 Å inwards on average.", "A learned potential (PET-OMat) gave DFT its first guess, and found no other low minimum by pushing the atoms around this vacancy.", "The remaining notes are on the crystal's structure and ground state.", "Spin–orbit coupling takes the ground state's density of states at the Fermi level from 0.30 to 0.37 per eV per atom."]}, "run_times": {"this_property": ["The learned potential PET-OMat, relaxations of a supercell with a vacancy (47 atoms, 1 defect position): 26 s on 16 vCPUs (AMD EPYC).", "r²SCAN relaxation in a fixed cell, 2 runs (3×3×3 k-mesh): 3.3 min (48 atoms, 4 steps) and 3.8 min (47 atoms, 5 steps) on 16 vCPUs (AMD EPYC).", "r²SCAN single point, 4 runs (47 atoms): from 42 s (3×3×3 k-mesh) to 9.8 min (192 k-points) on 16 vCPUs (AMD EPYC), summing to 17 min.", "r²SCAN single point, 2 runs (4 atoms): 7 s (324 k-points) and 36 s (2,304 k-points) on 4 vCPUs (AMD EPYC).", "Together these used 6.5 vCPU-hours.", "Its runs, timed or not, include those on the perfect crystal, but not any shared ones behind its element's energy."]}}